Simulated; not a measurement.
{"formula": "Ba4SiP4", "space_group": "P-43n", "property": "orbital make-up of the electronic states", "method": {"name": "r²SCAN+rVV10, with Löwdin's projections of the states", "program": "our DFT code", "known_error": "In our tests on 61 crystals, our DFT code and VASP agreed within 0.05 eV on a centre and 1 point on a share nine times in ten, but another choice of orbitals often changes a share by 10 to 60% of itself, and typically moves a centre by 0.1 eV, or by 0.3 for an early metal's d and 0.7 for a metal's p."}, "notes": ["Our DFT code projects the states on free atoms' orbitals, made orthogonal by Löwdin's method, and our own script averages over energy, so counts and shares are approximate.", "A shell's centre is the mean energy of the middle 80% of its filled states, over all its element's atoms, and its marks are the means around their 10% and 90% points. Its count includes its share of the bonds, so a formally empty shell has one too.", "Energies are from the valence-band top, and states are counted down to −17 eV. A shell may have gaps between its marks, so its centre is a mean and needn't be a level. Weight in a distant band can pull a mark far out, and the centre too.", "The shares of the highest filled and the lowest empty state are means over any states that are degenerate with them. Those within 0.3 eV can differ, since a flatter band nearby can outweigh that state.", "The rest of the states lies in shells that aren't named, such as most elements' outer s, or in no orbital, as between the atoms. Most metals' empty p shells aren't projected on, so their neighbours' counts and shares take in part of that weight.", "The empty d shell of Ba is projected on for the shares, and not for the counts.", "The d shell of Ba is wide enough to take in part of the neighbours' states, so its weight in the filled states can be too high.", "These states are calculated without spin–orbit coupling, which would split Ba 5p.", "The remaining notes are on the crystal's structure and ground state.", "The gap in r²SCAN+rVV10 is typically 20 to 30% too narrow, by our tests."], "structure": {"cell": {"a": 13.02}, "sites": [["Ba", "8e", 0.1462, 0.1462, 0.1462], ["Ba", "24i", 0.093, 0.3538, 0.8668], ["Si", "2a", 0, 0, 0], ["Si", "6c", 0.25, 0.5, 0], ["P", "8e", 0.3984, 0.3984, 0.3984], ["P", "24i", 0.101, 0.3462, 0.6086]], "relaxed_in": "r²SCAN+rVV10", "starting_structure": "a calculated one from the Materials Project"}, "values": {"filled_shells": {"Ba 5p": {"electrons_per_atom": 6.0, "centre_eV": -12.98, "lower_mark_eV": -13.4, "upper_mark_eV": -12.2}, "Si 3p": {"electrons_per_atom": 2.6, "centre_eV": null, "lower_mark_eV": null, "upper_mark_eV": -2.7}, "P 3p": {"electrons_per_atom": 4.6, "centre_eV": -1.36, "lower_mark_eV": -4.0, "upper_mark_eV": -0.3}}, "shares_within_0.3_eV_of_the_valence_band_top_percent": {"P 3p": 81, "Ba 5d": 13, "the rest": 5}, "shares_within_0.3_eV_of_the_conduction_band_bottom_percent": {"Ba 5d": 77, "P 3p": 10, "Si 3p": 3, "the rest": 10}, "shares_of_the_highest_filled_state_percent": {"P 3p": 81, "Ba 5d": 14, "the rest": 5}, "shares_of_the_lowest_empty_state_percent": {"Ba 5d": 83, "P 3p": 10, "the rest": 7}}, "ground_state": {"method": "r²SCAN+rVV10", "program": "our DFT code", "energy_above_hull_meV_per_atom": 0, "magnetic_order": "none"}, "notes_on_the_results": {"notes": ["Part of Si 3p lies far down, among the s bands, which pull its lower mark down to −10.1 eV, and can pull its centre too, which comes out at −5.18 eV, so neither is given as a value.", "The highest energy at which Ba 5p holds most of the states is −12.72 eV, and the next band begins 1.65 eV above that."]}, "run_times": {"this_property": ["Our DFT code, r²SCAN+rVV10 single point with density of states, 2 runs (72 atoms, 3×3×3 k-mesh, 5×5×5 k-mesh for the density of states): 9.1 to 11 min each on 16 vCPUs (AMD EPYC).", "Of these, the runs added for the analysis of the shells (methods run: r²SCAN+rVV10) used 2.9 vCPU-hours.", "Of these, the runs added for the analysis of the band edges (methods run: r²SCAN+rVV10) used 2.4 vCPU-hours.", "A calculation may also rest on runs that weren't added for it."]}}